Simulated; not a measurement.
{"material": "amorphous Si₇₃Y₁₁Al₁₀Mg₆ oxynitride with 20% N", "nominal_atomic_percent": {"Al": 3.75, "Mg": 2.25, "N": 12.5, "O": 50.02, "Si": 27.36, "Y": 4.12}, "how_its_cells_were_made": "The learned potential PET-MAD-S 1.6 cooled 6 melts of about 100 atoms (starting temperature 3700 to 4200 K) at 82 to 92 K/ps, with its pressure corrected to DFT's, to 45% of their starting temperature, and then to 300 K in a few ps. VASP, in r²SCAN+rVV10 without spin, then relaxed each glass's atoms and volume at 0 K. Springs kept the hot anions from pairing. So fast a quench leaves more disorder than a real glass has, and the composition may really crystallise or unmix.", "cell": "Number 1 of 6. One cell's values scatter about the glass's.", "atoms_in_the_cell": {"Al": 4, "Mg": 2, "N": 12, "O": 50, "Si": 27, "Y": 4}, "structure": {"method": "A learned potential's quench, last relaxed in r²SCAN+rVV10 by our DFT code.", "cubic_cell_side_angstrom": 10.81, "positions_angstrom": {"Al": [[8.31, 0.29, 9.91], [0.16, 9.02, 10.06], [3.61, 2.56, 9.39], [3.26, 0.73, 6.78]], "Mg": [[3.87, 8.78, 7.52], [8.96, 7.64, 1.15]], "N": [[1.6, 7.0, 2.89], [10.01, 2.52, 6.45], [7.51, 2.77, 5.23], [10.22, 6.01, 1.14], [4.84, 9.25, 3.3], [2.0, 3.79, 5.73], [3.61, 0.49, 4.95], [1.18, 10.25, 3.49], [1.46, 5.59, 8.63], [0.07, 8.67, 1.21], [8.22, 4.53, 10.62], [1.4, 1.09, 5.93]], "O": [[5.63, 7.57, 7.86], [4.28, 3.47, 4.96], [9.79, 4.78, 7.96], [8.41, 0.37, 6.45], [0.09, 9.32, 6.03], [7.58, 1.53, 0.1], [9.81, 0.43, 2.15], [10.69, 0.24, 7.91], [2.46, 7.57, 7.17], [5.53, 2.57, 1.71], [2.78, 1.15, 9.78], [9.91, 2.58, 3.9], [1.13, 0.45, 0.89], [6.39, 7.22, 4.55], [7.87, 7.25, 10.14], [6.42, 1.68, 7.31], [2.03, 6.42, 0.34], [2.34, 10.14, 7.37], [6.18, 10.75, 1.55], [9.01, 7.47, 3.7], [4.84, 8.99, 5.7], [6.28, 0.32, 4.93], [1.85, 9.5, 9.99], [5.9, 5.85, 0.38], [7.07, 7.43, 2.06], [0.02, 3.92, 10.23], [3.6, 10.49, 1.04], [3.18, 4.08, 10.06], [1.07, 2.99, 8.08], [5.33, 1.95, 9.48], [3.71, 6.85, 4.59], [3.63, 2.49, 7.47], [6.4, 5.26, 8.83], [9.28, 9.69, 9.91], [8.4, 6.81, 6.95], [8.83, 1.6, 8.78], [7.74, 1.87, 2.63], [7.43, 5.19, 3.31], [9.35, 4.83, 5.35], [6.86, 10.48, 9.03], [4.6, 10.72, 7.73], [0.17, 6.56, 6.4], [9.77, 3.13, 1.46], [5.17, 8.48, 0.67], [2.93, 4.66, 3.14], [3.95, 6.42, 9.37], [4.44, 6.55, 2.3], [0.07, 7.92, 8.68], [2.16, 2.14, 3.5], [4.43, 5.02, 7.16]], "Si": [[7.16, 1.29, 5.88], [0.36, 4.32, 8.74], [3.06, 6.3, 3.17], [6.65, 1.47, 1.44], [2.64, 5.6, 9.88], [4.89, 10.32, 4.66], [7.58, 6.76, 3.53], [1.1, 7.04, 7.74], [0.88, 10.42, 6.79], [2.38, 10.79, 10.78], [0.91, 2.65, 6.49], [9.51, 1.19, 7.36], [9.77, 4.5, 0.55], [3.6, 3.82, 6.48], [5.61, 7.08, 1.34], [9.56, 5.77, 6.66], [9.12, 3.22, 5.18], [2.72, 3.48, 4.19], [9.39, 1.97, 2.48], [4.94, 7.91, 4.45], [5.07, 6.11, 8.24], [0.82, 6.94, 1.38], [5.75, 0.71, 8.46], [2.03, 0.66, 4.28], [7.22, 5.78, 10.25], [4.89, 9.76, 1.65], [0.4, 10.3, 1.99]], "Y": [[7.85, 8.34, 8.28], [7.34, 3.14, 9.21], [0.22, 8.07, 4.35], [6.19, 3.54, 3.55]]}}, "density": {"method": "The volume that VASP's r²SCAN+rVV10 gave after the learned potential's quench.", "known_error": "It was 4% from the measured density (root mean square) in 45 oxide glasses and dense films.", "g_per_cm3": 2.94}, "thermal_conductivity": {"method": "Calculated by the harmonic theory of Allen and Feldman, in r²SCAN+rVV10 without spin, by our plane-wave PAW DFT code. That relaxed the cell's atoms again at its volume, to 0.003 eV/Å, and found its force constants by perturbation theory, at 500 eV and Γ. They were interpolated to 4×4×4 wavevectors, with the long-ranged forces of the Born charges. A mode's diffusivity sums its couplings to the others by the heat flux, and we gave that sum's delta function a Gaussian's standard deviation of 1.5 meV, which is four spacings of the lower half of the modes. The modes have Bose–Einstein statistics, and the structure is frozen at every temperature. Anharmonicity, the long free paths of sound waves, any electrons' heat and a film's interfaces are left out.", "known_error": "It usually reads low, and it failed its check on films. For about 55 bulk oxide glasses at room temperature, it gave a median 0.8 of the measured value, and 0.65 to 1.1 for eight in ten. About a quarter of those were measured as diffusivities, which we multiplied by our own heat capacities. For 19 oxide and nitride films the median was 0.8 too, but that range was 0.5 to 1.6, and it predicted the changes between one laboratory's films no better than assuming none. In–Zn and In–Ga–Zn oxides read 0.45 to 0.75, and no oxide of Hf or Zr could be checked. Other temperatures are nearly unchecked, and the cold values can be much lower still, as Si₃N₄'s was at 100 K.", "at_300_k_w_per_m_k": 0.898, "along_x_y_and_z_at_300_k_w_per_m_k": [0.984, 0.926, 0.783], "by_temperature_w_per_m_k": {"100 K": 0.414, "150 K": 0.598, "200 K": 0.73, "250 K": 0.826, "300 K": 0.898, "400 K": 0.996, "500 K": 1.06, "600 K": 1.1}}, "dielectric_response": {"method": "Perturbation theory in r²SCAN+rVV10 by our DFT code, on a shifted 2×2×2 mesh, with the ions' part from the harmonic modes at Γ. One soft mode can dominate that part in a cell.", "known_error": "These weren't themselves checked against measurements. In 356 oxide cells both constants were a median 2% above those of a method in VASP, whose static constant erred by about 25% against measured oxides. That one was 1.6 to 1.8 times too high for five of nine films with much La or Zr, and only 0.4 to 0.6 of the four highest measured constants, those of Nb₂O₅, SrTa₂O₆, LaLuO₃ and a bismuth borate.", "electronic_dielectric_constant": 2.82, "static_dielectric_constant": 7.48, "mean_born_charges_e": {"Al": 2.75, "Mg": 2.13, "N": -2.15, "O": -1.8, "Si": 3.19, "Y": 3.6}}, "run_times": ["r²SCAN+rVV10 relaxation, perturbation theory with a field and Allen–Feldman sums in our DFT code (99 atoms): 383 s on 16 vCPUs (AMD EPYC)."]}